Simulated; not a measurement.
{"material": "amorphous SiO₂/largely crystalline HfO₂ with an oxide layer of Nd", "family": "dipole layers between amorphous silica and largely crystalline hafnia", "design": {"dopant": "Nd", "codopant": null, "share": 50}, "added_cations_1e14_per_cm2": {"Nd": 7.26}, "method": "Learned potentials made this structure. NEP89 quenched the two films, and PET-MAD relaxed them, and then, with every mass set to 25 u, melted the middle of the stack at 5000 K, held it at 3200 K for 4.5 ps, cooled it to 1400 K in 9 ps and then to 100 K, and relaxed it. r²SCAN in our DFT code at 500 eV (PAW, Γ point, dipole correction) then relaxed it for up to 12 steps, towards 0.12 eV/Å. Atoms tagged 0 stayed where the potentials put them, and those tagged 2 moved as one body. The undoped stacks' and crystalline oxides' values were calculated beforehand in our DFT code, with the same PAW files. A threshold shift is the vacuum step of a blank, which is the same stack with a layer of HfO₂, less this stack's. The learned potential is poor for open 4f shells, so it melted La in place of Nd, and only the DFT relaxation tells the two apart. There Nd is trivalent, with its 4f electrons held in the core, so their levels are left out of the gap.", "check_against_measurements": "This method missed its check: for six elements, differences between mean shifts were 0.32 V off, where 0.25 was allowed and predicting no change gives 0.44. That supports a large change's direction, and not its size. The other quantities are unchecked. No measured shift was compared for Nd.", "limits": "There is no silicon channel, gate metal or fixed charge, and the layer was put at the interface by hand. The potentials have no explicit long-range electrostatics. PET-MAD's energies favour large dipoles more than r²SCAN's do, so it probably exaggerates differences between layers. The slab's free faces can set its gap. The melt's height is fixed by an assumed volume for each oxide, which the added thickness mostly repeats.", "note": "This is one small glass. Its step scatters from glass to glass by 0.6 to 1.2 V, depending on the layer, so only the mean of many is a prediction. A state's shares are as our DFT code divides it among the atoms, and another division would give other shares.", "caution": "Some of these results are doubtful; see the notes after them.", "zero_of_the_shifts": "The blank only adds HfO₂ to HfO₂, which should shift nothing, yet its vacuum step lies 0.26 ± 0.05 V from that of the stack with no layer, for an unknown cause. So the zero of these shifts is unsure by about that much, and those from the blank were mostly more negative than the measured ones.", "threshold_shift_of_all_cells_V": {"mean": -0.508, "standard_error": 0.069, "cells": 127, "mean_from_the_stack_with_no_layer": -0.242}, "r2SCAN": {"vacuum_step_hafnia_less_silica_eV": -0.024, "slab_gap_eV": 3.824, "highest_filled_state_shares": {"O": 0.95, "Si": 0.0, "Hf": 0.04, "Nd": 0.0}, "lowest_empty_state_shares": {"O": 0.57, "Si": 0.1, "Hf": 0.03, "Nd": 0.3}, "threshold_shift_V": -1.569, "largest_force_left_eV_per_angstrom": 0.089, "dopants": {"Nd": {"effective_coordination_number": 5.28, "oxygen_bond_angstrom": 2.367, "share_of_its_oxygens_on_Si": 0.48, "share_of_its_oxygens_on_Hf": 0.48}}, "Si_O_Si_bridges": 42, "oxygens_on_one_Si": 12, "O_O_bonds": 0}, "structure_from_the_learned_potentials": {"cell_angstrom": [10.5, 10.5, 29.0], "elements": "O O O Si O O Si O O Si Si Si O O Si Si O Si O Si O Si Si Si O O Si O Si O O O Si Si O O Si O O Si O O Si O O O O O O O O O O Si O Si Si O O Si O O O O O O O O Si O O O O O O O Hf Hf Hf Hf Hf Hf O Hf O Hf O O O O Hf O Hf O O O Hf O O Hf O O O O O O Hf Hf O O O O Hf Hf O O O O O O O O O O Hf O O O O O Hf Hf Hf Hf O Hf O Hf O O O O O Hf O O O Nd Nd O Nd O O Nd O Nd Nd O O Nd O O Nd O", "tags": "10010000100000111011110111110010001010000100001011110011000110000111010121122221211111121222112222112211111121212121211121222121221122221212122111111111111111111111", "positions_angstrom": [[2.255, 2.243, 11.822], [1.394, 6.51, 7.266], [8.62, 4.161, 5.009], [0.516, 6.174, 10.812], [8.257, 10.079, 8.548], [5.277, 7.773, 5.481], [3.845, 8.242, 6.049], [9.301, 0.424, 6.447], [5.665, 8.791, 9.506], [4.896, 7.31, 8.759], [1.675, 0.043, 8.634], [8.517, 4.153, 8.137], [9.757, 8.275, 7.18], [2.667, 0.768, 7.597], [7.153, 9.518, 9.771], [6.993, 2.025, 10.844], [6.97, 0.433, 10.639], [6.628, 7.547, 6.334], [4.277, 6.455, 9.918], [3.203, 1.262, 10.948], [4.087, 1.972, 9.795], [5.305, 5.98, 13.787], [4.367, 3.67, 6.052], [3.073, 9.522, 12.749], [9.563, 4.744, 15.912], [10.462, 4.57, 10.881], [8.831, 4.317, 11.028], [10.376, 6.866, 12.097], [2.022, 5.938, 5.884], [6.277, 7.185, 7.901], [1.561, 10.124, 13.119], [3.202, 4.806, 5.917], [3.911, 0.792, 6.587], [8.727, 9.536, 7.098], [6.472, 2.676, 9.434], [3.847, 7.892, 7.652], [2.626, 6.149, 15.246], [3.892, 2.138, 5.629], [4.679, 3.568, 7.641], [0.535, 7.675, 7.987], [0.061, 2.708, 6.178], [8.534, 2.661, 11.118], [7.195, 4.681, 5.679], [7.486, 8.92, 6.267], [1.434, 8.998, 8.231], [0.747, 5.16, 5.167], [2.604, 7.236, 16.483], [3.81, 9.864, 5.806], [0.19, 6.984, 9.437], [8.018, 8.589, 10.739], [3.102, 8.271, 11.67], [7.381, 2.417, 14.497], [7.202, 4.192, 7.217], [10.064, 4.243, 5.828], [8.385, 5.065, 12.357], [3.455, 6.737, 11.333], [5.148, 2.332, 8.569], [7.341, 6.294, 5.618], [0.371, 0.977, 8.433], [6.057, 2.926, 13.719], [2.091, 0.262, 10.178], [2.702, 7.331, 5.294], [9.688, 4.899, 7.28], [8.979, 2.593, 8.254], [5.714, 4.137, 5.201], [2.1, 5.916, 11.061], [4.409, 6.077, 12.435], [8.247, 4.811, 9.588], [9.943, 1.676, 7.302], [6.134, 2.497, 12.12], [5.21, 1.019, 7.583], [3.915, 0.222, 11.983], [9.965, 0.789, 23.991], [6.409, 9.58, 20.217], [8.378, 9.526, 18.518], [1.216, 3.182, 21.975], [2.968, 4.6, 22.456], [1.215, 1.937, 23.563], [8.221, 7.182, 23.566], [9.738, 5.73, 17.726], [6.467, 4.601, 22.456], [8.263, 2.995, 19.858], [3.644, 9.071, 14.177], [8.311, 8.088, 19.89], [6.543, 7.028, 20.167], [2.93, 0.395, 18.493], [10.208, 7.443, 16.737], [8.227, 8.431, 21.984], [9.896, 4.267, 20.399], [1.217, 5.71, 22.176], [9.968, 9.846, 22.469], [1.219, 8.432, 21.983], [1.102, 3.122, 19.806], [10.021, 9.554, 20.371], [9.971, 8.478, 23.946], [2.967, 8.48, 23.939], [8.217, 1.935, 23.561], [2.965, 3.232, 23.931], [2.183, 4.618, 15.564], [6.497, 5.589, 18.726], [9.966, 3.231, 23.936], [4.716, 0.462, 22.172], [1.11, 1.694, 18.137], [4.993, 4.215, 18.309], [4.604, 9.492, 18.288], [5.025, 6.906, 18.114], [4.716, 8.181, 19.823], [8.561, 8.771, 16.485], [4.718, 5.714, 22.168], [4.763, 1.464, 18.22], [6.464, 3.231, 23.927], [2.909, 1.864, 19.906], [2.965, 9.848, 22.465], [6.453, 0.303, 18.551], [2.972, 6.037, 23.984], [6.53, 4.339, 20.354], [8.219, 0.458, 22.177], [9.953, 1.792, 20.068], [2.937, 4.306, 20.268], [9.812, 10.415, 16.525], [2.966, 0.792, 23.987], [1.226, 9.527, 18.36], [1.214, 0.46, 22.178], [4.714, 3.188, 21.973], [6.466, 9.849, 22.465], [6.517, 1.805, 20.014], [6.468, 6.038, 23.984], [2.766, 0.227, 16.386], [8.222, 3.182, 21.975], [8.219, 5.711, 22.172], [10.058, 0.349, 18.646], [4.728, 2.876, 19.824], [4.715, 1.937, 23.557], [4.72, 7.184, 23.563], [9.967, 6.036, 23.989], [9.968, 4.597, 22.461], [10.077, 7.06, 19.532], [1.218, 7.183, 23.567], [9.04, 8.631, 14.568], [6.469, 8.48, 23.936], [7.917, 6.983, 17.9], [4.718, 8.436, 21.98], [6.464, 0.791, 23.985], [1.233, 8.267, 19.93], [0.834, 4.567, 18.288], [8.164, 4.364, 18.255], [8.238, 1.566, 18.138], [0.06, 5.015, 13.902], [0.275, 1.343, 12.189], [0.307, 2.507, 14.105], [8.957, 2.426, 16.016], [4.667, 2.4, 14.344], [6.274, 7.224, 14.061], [2.68, 2.168, 15.145], [2.982, 9.63, 20.308], [1.165, 8.994, 15.487], [8.211, 7.583, 12.672], [4.247, 6.092, 15.031], [6.741, 9.754, 16.587], [4.859, 8.496, 16.068], [2.89, 7.145, 19.762], [6.031, 4.559, 13.812], [3.035, 5.458, 18.176], [1.621, 6.757, 14.164]]}, "structure_after_r2SCAN": {"cell_angstrom": [10.5, 10.5, 29.0], "elements": "O O O Si O O Si O O Si Si Si O O Si Si O Si O Si O Si Si Si O O Si O Si O O O Si Si O O Si O O Si O O Si O O O O O O O O O O Si O Si Si O O Si O O O O O O O O Si O O O O O O O Hf Hf Hf Hf Hf Hf O Hf O Hf O O O O Hf O Hf O O O Hf O O Hf O O O O O O Hf Hf O O O O Hf Hf O O O O O O O O O O Hf O O O O O Hf Hf Hf Hf O Hf O Hf O O O O O Hf O O O Nd Nd O Nd O O Nd O Nd Nd O O Nd O O Nd O", "tags": "10010000100000111011110111110010001010000100001011110011000110000111010121122221211111121222112222112211111121212121211121222121221122221212122111111111111111111111", "positions_angstrom": [[2.37, 2.087, 11.97], [1.394, 6.51, 7.266], [8.62, 4.161, 5.009], [0.567, 5.995, 10.663], [8.257, 10.079, 8.548], [5.277, 7.773, 5.481], [3.845, 8.242, 6.049], [9.301, 0.424, 6.447], [5.612, 8.755, 9.508], [4.896, 7.31, 8.759], [1.675, 0.043, 8.634], [8.517, 4.153, 8.137], [9.757, 8.275, 7.18], [2.667, 0.768, 7.597], [7.148, 9.418, 9.736], [7.051, 1.888, 10.757], [7.0, 0.294, 10.638], [6.628, 7.547, 6.334], [4.342, 6.268, 9.781], [3.276, 1.203, 10.961], [4.089, 1.983, 9.8], [5.404, 5.762, 13.598], [4.367, 3.67, 6.052], [3.111, 9.281, 12.482], [9.668, 4.574, 15.447], [10.513, 4.388, 10.682], [8.9, 4.128, 10.957], [10.425, 6.642, 11.956], [2.022, 5.938, 5.884], [6.277, 7.185, 7.901], [1.6, 9.874, 12.844], [3.202, 4.806, 5.917], [3.911, 0.792, 6.587], [8.727, 9.536, 7.098], [6.531, 2.555, 9.357], [3.847, 7.892, 7.652], [2.711, 5.954, 14.895], [3.892, 2.138, 5.629], [4.679, 3.568, 7.641], [0.535, 7.675, 7.987], [0.061, 2.708, 6.178], [8.616, 2.473, 11.011], [7.195, 4.681, 5.679], [7.486, 8.92, 6.267], [1.434, 8.998, 8.231], [0.747, 5.16, 5.167], [2.596, 7.004, 16.15], [3.81, 9.864, 5.806], [0.19, 6.922, 9.385], [8.026, 8.38, 10.55], [3.133, 8.07, 11.362], [7.41, 2.128, 14.262], [7.202, 4.192, 7.217], [10.064, 4.243, 5.828], [8.529, 4.824, 12.326], [3.492, 6.508, 11.178], [5.148, 2.332, 8.569], [7.341, 6.294, 5.618], [0.371, 0.977, 8.433], [6.09, 2.722, 13.574], [2.066, 0.307, 10.172], [2.702, 7.331, 5.294], [9.688, 4.899, 7.28], [8.979, 2.593, 8.254], [5.714, 4.137, 5.201], [2.144, 5.682, 10.872], [4.468, 5.856, 12.266], [8.222, 4.747, 9.606], [9.943, 1.676, 7.302], [6.14, 2.411, 11.952], [5.21, 1.019, 7.583], [3.991, 0.012, 11.807], [10.043, 0.529, 23.43], [6.519, 9.308, 19.65], [8.476, 9.313, 17.967], [1.294, 2.923, 21.414], [3.046, 4.34, 21.895], [1.294, 1.677, 23.002], [8.3, 6.922, 23.005], [9.815, 5.549, 17.249], [6.546, 4.341, 21.895], [8.342, 2.751, 19.315], [3.66, 8.733, 13.865], [8.353, 7.861, 19.33], [6.601, 6.76, 19.651], [3.022, 0.158, 17.97], [10.201, 7.267, 16.182], [8.305, 8.171, 21.423], [9.959, 4.046, 19.822], [1.295, 5.45, 21.615], [10.046, 9.586, 21.908], [1.297, 8.172, 21.422], [1.185, 2.91, 19.238], [10.114, 9.321, 19.813], [10.05, 8.218, 23.384], [3.045, 8.22, 23.378], [8.295, 1.675, 23.0], [3.043, 2.972, 23.37], [2.283, 4.402, 15.156], [6.574, 5.344, 18.18], [10.044, 2.971, 23.375], [4.794, 0.202, 21.611], [1.173, 1.521, 17.564], [5.066, 3.978, 17.758], [4.674, 9.265, 17.782], [5.105, 6.679, 17.59], [4.79, 7.921, 19.294], [8.639, 8.645, 15.928], [4.797, 5.454, 21.607], [4.844, 1.229, 17.69], [6.543, 2.971, 23.366], [2.975, 1.63, 19.353], [3.043, 9.588, 21.904], [6.539, 0.073, 18.009], [3.05, 5.777, 23.423], [6.612, 4.081, 19.788], [8.297, 0.198, 21.616], [10.048, 1.565, 19.535], [3.028, 4.059, 19.713], [9.914, 10.248, 16.0], [3.045, 0.532, 23.426], [1.304, 9.294, 17.791], [1.293, 0.2, 21.617], [4.792, 2.928, 21.412], [6.545, 9.589, 21.904], [6.593, 1.551, 19.477], [6.547, 5.778, 23.422], [2.821, 0.002, 15.891], [8.301, 2.922, 21.414], [8.298, 5.451, 21.611], [10.146, 0.129, 18.118], [4.809, 2.632, 19.268], [4.794, 1.678, 22.996], [4.798, 6.924, 23.002], [10.046, 5.776, 23.428], [10.047, 4.338, 21.9], [10.159, 6.848, 18.985], [1.297, 6.923, 23.006], [9.116, 8.606, 14.013], [6.548, 8.22, 23.375], [7.984, 6.751, 17.43], [4.796, 8.176, 21.419], [6.543, 0.531, 23.424], [1.311, 8.03, 19.378], [0.952, 4.404, 17.768], [8.258, 4.118, 17.686], [8.327, 1.339, 17.634], [0.274, 4.772, 13.57], [0.316, 1.078, 11.994], [0.309, 2.299, 13.83], [9.067, 2.319, 15.644], [4.695, 2.207, 14.145], [6.384, 7.009, 13.838], [2.64, 1.968, 14.742], [3.042, 9.386, 19.755], [1.277, 8.77, 15.155], [8.264, 7.3, 12.44], [4.349, 5.912, 14.83], [6.79, 9.525, 16.081], [4.935, 8.252, 15.685], [2.967, 6.898, 19.234], [6.13, 4.356, 13.69], [3.147, 5.223, 17.711], [1.788, 6.547, 13.751]]}, "notes_on_the_results": {"known_limit": "Where our DFT code holds a lanthanide's 4f shell in the core, it uses pslibrary's PAW files with an added f projector. That projector was set by agreement with VASP, so a repeat in VASP isn't wholly independent. "}, "run_times": ["melt and quench of 2 cells with the learned potential PET-MAD, 64 runs (164 atoms): 2,869 to 5,592 s each on 4 vCPUs (AMD EPYC, Intel Xeon).", "r²SCAN relaxation in our DFT code, 127 runs (164 atoms): 146 to 1,504 s each on 16 vCPUs (AMD EPYC, Intel Xeon).", "HSE06 single point in our DFT code, 4 runs (164 atoms): 504 to 680 s each on 16 vCPUs (AMD EPYC, Intel Xeon)."]}